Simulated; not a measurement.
{"formula": "Ti8FeRh3", "space_group": "P4/mmm", "property": "magnetic moments under pressure", "method": {"name": "r²SCAN, from cells of slightly less and more volume with the shape and atoms relaxed, at 0 K", "program": "dft", "known_error": "In our tests of r²SCAN on three strongly magnetic metals, the net moment's fall with pressure was within 12% of the measured one in two of them, but three times too small in YFe₂, and in 29 crystals whose d ln m/d ln V was 1 or more, another meta-GGA found no magnetic order in half, and typically differed by a factor of two in the rest."}, "notes": ["The remaining notes are on the crystal's structure and ground state.", "r²SCAN puts the magnetic metals Cr, Fe and Co too low in energy beside many of their compounds, so one that has been made can seem unstable, most of all where that element is among its competing phases."], "caution": "The crystal's structure or ground state is in some doubt; see the notes after the results.", "values": {"log_moment_slope_with_log_volume": null, "hydrostatic_bulk_modulus_GPa": 142}, "structure": {"cell": {"a": 3.037, "c": 19.463}, "sites": [["Ti", "2g", 0, 0, 0.1658], ["Ti", "2g", 0, 0, 0.3286], ["Ti", "2h", 0.5, 0.5, 0.0739], ["Ti", "2h", 0.5, 0.5, 0.4183], ["Fe", "1a", 0, 0, 0], ["Rh", "1b", 0, 0, 0.5], ["Rh", "2h", 0.5, 0.5, 0.2471]], "relaxed_in": "r²SCAN", "starting_structure": "a calculated one, made by putting other elements into a structure from the Materials Project or the Crystallography Open Database and relaxing it with the learned potential PET-OMat"}, "ground_state": {"method": "r²SCAN", "program": "dft", "energy_above_hull_meV_per_atom": 21, "magnetic_order": "ferrimagnetic", "kind_of_order_is_decided_in_this_method": false}, "notes_on_the_results": {"notes": ["With 2% less and more volume (steps of 0.02 in ln V), and the shape and atoms relaxed, in the same magnetic order, the pressure changes by +3.10 and −2.56 GPa, which is a bulk modulus of 142 GPa. Each 1% of volume changes a by 0.35% and c by 0.29%.", "The moments are lost when squeezed, so no slope is given. From the squeezed cell to the stretched one, the integral of the spin density's size is 0.000, 0.152 and 0.248 μB per atom.", "The remaining notes are on the crystal's structure and ground state.", "The magnetic order is undecided, since the lowest states are too close to rank with confidence. DFT often gives a metal weak moments that the real one lacks, so this one's may not be real."]}, "run_times": {"this_property": ["r²SCAN relaxation in a fixed cell, 9 runs (12 atoms, 512 k-points, spin-polarised): from 33 s to 97 s (both of those: 3 steps) on 16 vCPUs, summing to 7.6 min."]}}